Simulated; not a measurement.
{"formula": "Cd2SnO4", "space_group": "Pbam", "property": "an insulator's optical gap, which is its quasiparticle gap less the exciton's binding", "method": {"name": "G₀W₀ with the Wannier–Mott model, starting from the crystal as relaxed in r²SCAN", "program": "dft", "as_run": ["Optical gap by G₀W₀, with the Wannier–Mott model in place of the Bethe–Salpeter equation, in the DFT code, from r²SCAN's states on its structure from r²SCAN. Spin–orbit coupling, phonons and the ions' screening are left out."], "by_quantity": ["optical gap: G₀W₀ and the Wannier–Mott model, for the lowest exciton, which may be dark or indirect; with the binding by the Wannier–Mott model"], "in_general": "The lowest singlet exciton's binding energy is taken off G₀W₀'s gap from r²SCAN, which copper can make 1 eV too low. Spin–orbit coupling, phonons and the ions' screening are left out. The result missed 45 measured optical gaps above 3 eV by 0.4 eV on average, against HSE06's 0.8. It was 0.3 eV too high in d⁰ and f⁰ oxides under 5 eV, probably partly because our basis is incomplete, and averaged 0.3 too low above 5 eV. The DFT code calculates the quasiparticle levels and solves the equation. Our own scripts extrapolate both in k-points and basis, subtract the binding from the gap, and use the Wannier–Mott formula for an exciton that is too wide.", "caveats": ["No parameter was fitted to measurement, but r²SCAN is G₀W₀'s usual start here because it came nearest to measured gaps in tests, which may have included this crystal."]}, "notes": ["Optical gap by G₀W₀, with the Wannier–Mott model in place of the Bethe–Salpeter equation, in the DFT code, from r²SCAN's states on its structure from r²SCAN. Spin–orbit coupling, phonons and the ions' screening are left out."], "structure": {"cell": {"a": 5.586, "b": 9.935, "c": 3.2}, "sites": [["Cd", "4g", 0.06, 0.3233, 0], ["Sn", "2b", 0, 0, 0.5], ["O", "4g", 0.2343, 0.0408, 0], ["O", "4h", 0.1361, 0.8082, 0.5]], "relaxed_in": "r²SCAN", "starting_structure": "a measured one from the Crystallography Open Database"}, "values": {"optical_gap_by_G₀W₀_and_the_Wannier–Mott_model_in_eV": "2.05 (with the binding by the Wannier–Mott model)", "energy_of_the_lowest_direct_exciton_by_G₀W₀_and_the_Wannier–Mott_model_in_eV": 2.1, "excess_of_the_least_direct_gap_over_the_band_gap_by_G₀W₀_before_the_exciton_in_eV": 0.05, "binding_energy_of_the_exciton_that_the_optical_gap_counts_in_eV": "0.1 (by the Wannier–Mott model)", "band_gap_by_G₀W₀_before_the_exciton_in_eV": 2.15, "is_found_to_have_a_dark_or_weak_lowest_exciton_with_no_bright_line_within_0.4_eV_(counted_as_no_if_its_brightness_isn't_calculated)": false}, "notes_on_the_results": {"notes": ["Band gap by G₀W₀: 2.15 eV, indirect, from the zone-boundary point k = (0, 0, 0.5) to Γ. The least direct gap is 2.20 eV, at Γ. Other k-points, in another valley or along a flat band, lie so near an edge in energy that whether the gap is direct is too close to tell. Taken at face value, the valence band is 0.03 eV lower at the zone-boundary point k = (0, 0.5, 0) than at the zone-boundary point k = (0, 0, 0.5). Here k is in the reciprocal axes of the conventional cell.", "The bands' curvature at r²SCAN's least direct gap suggests an exciton with a radius of 15 Å, too wide for the equation's k-meshes, so the equation wasn't tried. The Wannier–Mott model stands in, with r²SCAN's masses and an electronic permittivity of 4.72 by perturbation theory. It gives a binding energy of 0.10 eV. The exciton's brightness isn't calculated.", "Optical gap: 2.05 eV, with a numerical error of about 0.09 eV. The binding energy is taken off the band gap, which lies a little under the least direct one."], "on_the_method": {"caveats": ["The bands' curvature at r²SCAN's least direct gap suggests an exciton with a radius of 15 Å, too wide for the equation's k-meshes, so the equation wasn't tried. The Wannier–Mott model stands in, with r²SCAN's masses and an electronic permittivity of 4.72 by perturbation theory. It gives a binding energy of 0.10 eV."], "uncertainty_of_the_calculation": {"optical gap": "0.09 eV"}}}, "run_times": {"this_calculation": ["G₀W₀@r²SCAN quasiparticle energies with their ground state, 4 runs (14 atoms): from 14 s (4 k-points, 481 bands, 100 eV screening cutoff) to 65 s (30 k-points, 481 bands, 100 eV screening cutoff) on 4 vCPUs (AMD EPYC), summing to 2.6 min.", "G₀W₀@r²SCAN quasiparticle energies with their ground state, 2 runs (14 atoms): 21 s (64 k-points, 481 bands, 100 eV screening cutoff) and 35 s (4 k-points, 1,777 bands, 260 eV screening cutoff) on 16 vCPUs (AMD EPYC).", "r²SCAN single point with band energies, 2 runs (14 atoms, 60 k-points): 6 s (bands at 24 k-points) and 7 s (bands at 1 k-point) on 4 vCPUs.", "r²SCAN single point with band energies (14 atoms, 216 k-points, bands at 53 k-points): 6 s on 16 vCPUs (AMD EPYC).", "r²SCAN DFPT permittivity and Born charges with their ground state (14 atoms, 270 k-points, 1,080-point k-mesh for the field's response in a reduced basis): 4.4 min on 16 vCPUs (AMD EPYC).", "r²SCAN+SOC single point with band energies (14 atoms, 60 k-points, with a search for the band edges over many further k-points): 24 s on 16 vCPUs (Intel Xeon).", "Together these used 1.7 vCPU-hours."]}}